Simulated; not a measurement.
{"material": "SrSnO₃/Ba₀.₅Ca₀.₅HfO₃ on SrSnO₃(001)", "family": "junctions of perovskite oxides", "design": {"substrate": "SrSnO3", "face": "001", "first": "SrSnO3", "second": "Ba0.5Ca0.5HfO3"}, "junction": "SrSnO₃/Ba₀.₅Ca₀.₅HfO₃ on SrSnO₃(001)", "structure": "perovskite", "substrate": "SrSnO₃", "face": "(001)", "method": {"program": "dft", "version": "0.2.0 for most permittivities and relaxations of superlattices", "settings": "PAW at 520 eV. Each layer is relaxed in r²SCAN as a strained bulk crystal. Its band edges are those of a dielectric-dependent hybrid, which is PBE0 with its share of exact exchange set once to the inverse of the layer's electronic permittivity in r²SCAN. r²SCAN adds the shifts from a finer k-mesh and from spin–orbit coupling. The potentials at the atoms of an r²SCAN superlattice line up the two layers, whose middles are held while the interfaces relax, and the barriers are the mean of its two interfaces'."}, "check_against_measurements": {"summary": "The barrier for holes was compared with five measured junctions (Schafranek et al., 2011; Treske et al., 2015; Baniecki et al., 2017; Kim et al., 2019; Hoffmann et al., 2026), which are too few for a verdict. Two of the five are photoemission values that their authors think 0.3 and 0.4 eV too small, and two more junctions were left out since laboratories disagree. Its mean error was 0.58 eV in a value, more than the measured values' mean size of 0.34 eV, and 0.43 eV in a change between two junctions, which beats predicting no change (0.73 eV) only through one of the five. Two barriers calculated as 1.1 eV were measured as 0.16 and 0.30 eV, and one calculated as −0.54 eV as 0.15 eV. HSE06, which hadn't been chosen beforehand, did better on the same five, with 0.37 eV in a value and 0.16 eV in a change. The barrier for electrons did worse than predicting no change, with a mean error of 1.2 eV on six junctions, whose values were derived from valence offsets and gaps, or from tunnelling fits that their authors call underestimates (Kim et al., 2017 and 2019; Cho et al., 2021). Alloys and the gaps are unchecked.", "properties": {"barrier for holes": {"bar": "missed, with too few cases, an error in a change of 0.43 eV, against a bar of 0.35 and 0.73 for predicting no change, and an error in a value of 0.58 eV, against a bar of 0.17", "least_change_taken_as_resolved": "0.75 eV"}}, "failed": {"barrier for electrons": "an error in a change of 0.83 eV, against a bar of 0.13 and 0.27 for predicting no change"}}, "warnings": "An alloy is one small ordered cell, the interfaces are undoped, and the atoms don't vibrate. Whether a layer could be grown, or would relax its strain, separate or take another structure, is untested. Each bulk layer keeps a centre of inversion, so a ferroelectric is calculated unpolarised. The superlattice's free planes can polarise. In five junctions with a titanate, barring their moves in the plane changed the r²SCAN line-up by up to 0.05 eV. Relaxed in the DFT code's r²SCAN, eleven alloys' lattice constants lay from 0.1% below to 0.8% above the interpolated ones, so an alloy's strains can be out by that much. Two B cations in equal amounts are in rock-salt order, whose gap may be far from a random alloy's. The layers share an AO plane at one interface and a BO₂ plane at the other, and the barriers are the mean of the two. Those planes leave no charge even where the cations' valences differ, so any electron gas is left out.", "definitions": "The barrier for electrons is the second layer's conduction edge less the first's, and that for holes is the first's valence edge less the second's. Of the four methods, the last is the result, and the only one that the check against measurements speaks of. The substrate only sets the lattice in the plane. Strain is positive under tension, against a lattice that in an alloy is interpolated linearly between calculated ones.", "barriers_from_the_first_layer_into_the_second_eV": {"r²SCAN": {"electrons": 1.717, "holes": 0.063}, "HSE06": {"electrons": 1.926, "holes": -0.016}, "dielectric-dependent hybrid": {"electrons": 1.914, "holes": -0.124}, "that hybrid with spin–orbit coupling": {"electrons": 1.882, "holes": -0.162}}, "calculated_alignment": "staggered (type II)", "layers": [{"material": "SrSnO₃", "is_an_ordered_model_of_an_alloy": false, "strains_along_the_cell_vectors_in_the_plane_percent": [0.0, 0.0], "principal_strains_in_the_plane_percent": [0.0, 0.0], "strain_along_the_growth_percent": -0.06, "mean_bonds_A": {"Sn–O": 2.06}, "mean_B_O_B_angles_degrees": {"in the plane": 158.3, "across the plane": 158.1}, "electronic_permittivity_r2scan": 3.98, "share_of_exact_exchange": 0.251, "orbitals_of_the_edges_r2scan": {"valence": {"O 2p": 0.992, "Sr 4p": 0.006}, "conduction": {"O 2s": 0.236, "O 2p": 0.208, "Sn 5s": 0.456, "Sr 4s": 0.007, "Sr 5s": 0.092}}, "gap_eV": {"r²SCAN": 2.631, "HSE06": 3.542, "dielectric-dependent hybrid": 4.276, "that hybrid with spin–orbit coupling": 4.281}, "structure_before_relaxing_A": {"symbols": ["O", "O", "O", "O", "O", "O", "O", "O", "O", "O", "O", "O", "Sn", "Sn", "Sn", "Sn", "Sr", "Sr", "Sr", "Sr"], "cell": [[5.723, 0.0, 0.0], [0.0, 5.723, 0.0], [0.0, 0.0, 8.094]], "positions": [[1.287675, 1.573825, -0.202339], [4.149175, 1.287675, 0.202339], [1.573825, 4.435325, -0.202339], [4.435325, 4.149175, 0.202339], [0.286166, 0.0, 2.0235], [2.575334, 2.8615, 2.0235], [1.287675, 1.573825, 4.249339], [4.149175, 1.287675, 3.844661], [1.573825, 4.435325, 4.249339], [4.435325, 4.149175, 3.844661], [-0.286166, 0.0, 6.0705], [3.147666, 2.8615, 6.0705], [0.0, 0.0, 0.0], [2.8615, 2.8615, 0.0], [0.0, 0.0, 4.047], [2.8615, 2.8615, 4.047], [2.8615, 0.0, 2.0235], [0.0, 2.8615, 2.0235], [2.8615, 0.0, 6.0705], [0.0, 2.8615, 6.0705]]}, "structure_after_relaxing_A": {"symbols": ["O", "O", "O", "O", "O", "O", "O", "O", "O", "O", "O", "O", "Sn", "Sn", "Sn", "Sn", "Sr", "Sr", "Sr", "Sr"], "cell": [[5.723, 0.0, 0.0], [0.0, 5.723, 0.0], [0.0, 0.0, 8.089537]], "positions": [[1.243903, 1.615774, 7.803698], [4.105403, 1.245726, 0.285839], [1.617597, 4.477274, 7.803698], [4.479097, 4.107226, 0.285839], [0.38416, 0.076092, 2.022384], [2.47734, 2.937592, 2.022384], [1.243903, 1.615774, 4.330608], [4.105403, 1.245726, 3.758929], [1.617597, 4.477274, 4.330608], [4.479097, 4.107226, 3.758929], [5.33884, -0.076092, 6.067153], [3.24566, 2.785408, 6.067153], [0.0, 0.0, -0.0], [2.8615, 2.8615, -0.0], [-0.0, 0.0, 4.044769], [2.8615, 2.8615, 4.044769], [2.892675, -0.151391, 2.022384], [-0.031175, 2.710109, 2.022384], [2.830325, 0.151391, 6.067153], [0.031175, 3.012891, 6.067153]]}}, {"material": "Ba₀.₅Ca₀.₅HfO₃", "is_an_ordered_model_of_an_alloy": true, "strains_along_the_cell_vectors_in_the_plane_percent": [-0.88, -0.88], "principal_strains_in_the_plane_percent": [-0.88, -0.88], "strain_along_the_growth_percent": 1.37, "mean_bonds_A": {"Hf–O": 2.083}, "mean_B_O_B_angles_degrees": {"in the plane": 156.6, "across the plane": 157.8}, "electronic_permittivity_r2scan": 4.23, "share_of_exact_exchange": 0.236, "orbitals_of_the_edges_r2scan": {"valence": {"O 2p": 0.972, "Hf 4f": 0.007, "Ba 5p": 0.016}, "conduction": {"O 2p": 0.033, "Hf 5d": 0.966}}, "gap_eV": {"r²SCAN": 4.411, "HSE06": 5.452, "dielectric-dependent hybrid": 6.066, "that hybrid with spin–orbit coupling": 6.001}, "structure_before_relaxing_A": {"symbols": ["O", "O", "O", "O", "O", "O", "O", "O", "O", "O", "O", "O", "Hf", "Hf", "Hf", "Hf", "Ba", "Ca", "Ba", "Ca"], "cell": [[5.723, 0.0, 0.0], [0.0, 5.723, 0.0], [0.0, 0.0, 8.209585]], "positions": [[1.287675, 1.573825, -0.205231], [4.149175, 1.287675, 0.205231], [1.573825, 4.435325, -0.205231], [4.435325, 4.149175, 0.205231], [0.286162, 0.0, 2.052396], [2.575338, 2.8615, 2.052396], [1.287675, 1.573825, 4.310024], [4.149175, 1.287675, 3.899561], [1.573825, 4.435325, 4.310024], [4.435325, 4.149175, 3.899561], [-0.286162, 0.0, 6.157189], [3.147662, 2.8615, 6.157189], [0.0, 0.0, 0.0], [2.8615, 2.8615, 0.0], [0.0, 0.0, 4.104792], [2.8615, 2.8615, 4.104792], [2.8615, 0.0, 2.052396], [0.0, 2.8615, 2.052396], [2.8615, 0.0, 6.157189], [0.0, 2.8615, 6.157189]]}, "structure_after_relaxing_A": {"symbols": ["O", "O", "O", "O", "O", "O", "O", "O", "O", "O", "O", "O", "Hf", "Hf", "Hf", "Hf", "Ba", "Ca", "Ba", "Ca"], "cell": [[5.723, 0.0, 0.0], [0.0, 5.723, 0.0], [0.0, 0.0, 8.278243]], "positions": [[1.169649, 1.691868, 7.886468], [4.077789, 1.216286, 0.000565], [1.645211, 4.506714, 8.277678], [4.553351, 4.031132, 0.391775], [0.17782, 0.365858, 2.069561], [2.494991, 2.684369, 2.069561], [1.169649, 1.691868, 4.530897], [4.077789, 1.216286, 4.138557], [1.645211, 4.506714, 4.139686], [4.553351, 4.031132, 3.747346], [5.54518, -0.365858, 6.208682], [3.228009, 3.038631, 6.208682], [-0.0, -0.0, 0.0], [2.8615, 2.8615, 0.0], [-0.0, -0.0, 4.139122], [2.8615, 2.8615, 4.139122], [2.925868, -0.064661, 2.069561], [0.083519, 2.777368, 2.069561], [2.797132, 0.064661, 6.208682], [-0.083519, 2.945632, 6.208682]]}}], "superlattice": {"thicknesses_A": {"Ba₀.₅Ca₀.₅HfO₃": 22.8, "SrSnO₃": 26.3}, "atoms_held": [1, 3, 6, 8, 11, 14, 17, 20, 23, 26, 29, 31, 34, 36, 39, 42, 45, 48, 51, 53, 56, 59, 63, 66, 70, 73, 76, 79, 82, 85, 89, 92, 95, 98, 102, 105, 108, 111, 115, 118], "structure_before_relaxing_A": {"symbols": ["O", "O", "O", "O", "O", "O", "O", "O", "O", "O", "O", "O", "O", "O", "O", "O", "O", "O", "O", "O", "O", "O", "O", "O", "O", "O", "O", "O", "O", "O", "O", "O", "O", "Hf", "Hf", "Hf", "Hf", "Hf", "Hf", "Hf", "Hf", "Hf", "Hf", "Hf", "Ba", "Ba", "Ba", "Ca", "Ca", "Ca", "Ba", "Ba", "Ca", "Ca", "Ca", "O", "O", "O", "O", "O", "O", "O", "O", "O", "O", "O", "O", "O", "O", "O", "O", "O", "O", "O", "O", "O", "O", "O", "O", "O", "O", "O", "O", "O", "O", "O", "O", "O", "O", "O", "O", "O", "O", "O", "Sn", "Sn", "Sn", "Sn", "Sn", "Sn", "Sn", "Sn", "Sn", "Sn", "Sn", "Sn", "Sn", "Sr", "Sr", "Sr", "Sr", "Sr", "Sr", "Sr", "Sr", "Sr", "Sr", "Sr", "Sr", "Sr"], "cell": [[5.723, 0.0, 0.0], [0.0, 5.723, 0.0], [0.0, 0.0, 49.056164]], "positions": [[1.169649, 1.691868, 48.664388], [1.169649, 1.691868, 7.886468], [1.169649, 1.691868, 16.164711], [4.077789, 1.216286, 8.278808], [4.077789, 1.216286, 16.557051], [1.645211, 4.506714, 49.055598], [1.645211, 4.506714, 8.277678], [1.645211, 4.506714, 16.555921], [4.553351, 4.031132, 8.670018], [4.553351, 4.031132, 16.948261], [0.17782, 0.365858, 2.069561], [0.17782, 0.365858, 10.347804], [0.17782, 0.365858, 18.626047], [2.494991, 2.684369, 2.069561], [2.494991, 2.684369, 10.347804], [2.494991, 2.684369, 18.626047], [1.169649, 1.691868, 4.530897], [1.169649, 1.691868, 12.80914], [1.169649, 1.691868, 21.087383], [4.077789, 1.216286, 4.138557], [4.077789, 1.216286, 12.4168], [4.077789, 1.216286, 20.695043], [1.645211, 4.506714, 4.139686], [1.645211, 4.506714, 12.417929], [1.645211, 4.506714, 20.696172], [4.553351, 4.031132, 3.747346], [4.553351, 4.031132, 12.025589], [4.553351, 4.031132, 20.303832], [5.54518, 5.357142, 6.208682], [5.54518, 5.357142, 14.486925], [3.228009, 3.038631, 6.208682], [3.228009, 3.038631, 14.486925], [3.228009, 3.038631, 22.765168], [-0.0, 0.0, -0.0], [-0.0, 0.0, 8.278243], [-0.0, 0.0, 16.556486], [2.8615, 2.8615, 8.278243], [2.8615, 2.8615, 16.556486], [-0.0, 0.0, 4.139122], [-0.0, 0.0, 12.417365], [-0.0, 0.0, 20.695608], [2.8615, 2.8615, 4.139122], [2.8615, 2.8615, 12.417365], [2.8615, 2.8615, 20.695608], [2.925868, 5.658339, 2.069561], [2.925868, 5.658339, 10.347804], [2.925868, 5.658339, 18.626047], [0.083519, 2.777368, 2.069561], [0.083519, 2.777368, 10.347804], [0.083519, 2.777368, 18.626047], [2.797132, 0.064661, 6.208682], [2.797132, 0.064661, 14.486925], [5.639481, 2.945632, 6.208682], [5.639481, 2.945632, 14.486925], [5.639481, 2.945632, 22.765168], [1.243903, 1.615774, 24.501713], [1.243903, 1.615774, 32.59125], [1.243903, 1.615774, 40.680787], [4.105403, 1.245726, 25.073391], [4.105403, 1.245726, 33.162928], [4.105403, 1.245726, 41.252465], [4.105403, 1.245726, 0.285839], [1.617597, 4.477274, 24.501713], [1.617597, 4.477274, 32.59125], [1.617597, 4.477274, 40.680787], [4.479097, 4.107226, 25.073391], [4.479097, 4.107226, 33.162928], [4.479097, 4.107226, 41.252465], [4.479097, 4.107226, 0.285839], [0.38416, 0.076092, 26.809936], [0.38416, 0.076092, 34.899473], [0.38416, 0.076092, 42.98901], [2.47734, 2.937592, 26.809936], [2.47734, 2.937592, 34.899473], [2.47734, 2.937592, 42.98901], [1.243903, 1.615774, 29.11816], [1.243903, 1.615774, 37.207697], [1.243903, 1.615774, 45.297234], [4.105403, 1.245726, 28.546481], [4.105403, 1.245726, 36.636018], [4.105403, 1.245726, 44.725555], [1.617597, 4.477274, 29.11816], [1.617597, 4.477274, 37.207697], [1.617597, 4.477274, 45.297234], [4.479097, 4.107226, 28.546481], [4.479097, 4.107226, 36.636018], [4.479097, 4.107226, 44.725555], [5.33884, 5.646908, 22.765168], [5.33884, 5.646908, 30.854705], [5.33884, 5.646908, 38.944242], [5.33884, 5.646908, 47.033779], [3.24566, 2.785408, 30.854705], [3.24566, 2.785408, 38.944242], [3.24566, 2.785408, 47.033779], [0.0, -0.0, 24.787552], [0.0, -0.0, 32.877089], [0.0, -0.0, 40.966626], [2.8615, 2.8615, 24.787552], [2.8615, 2.8615, 32.877089], [2.8615, 2.8615, 40.966626], [2.8615, 2.8615, -0.0], [0.0, -0.0, 28.832321], [0.0, -0.0, 36.921858], [0.0, -0.0, 45.011395], [2.8615, 2.8615, 28.832321], [2.8615, 2.8615, 36.921858], [2.8615, 2.8615, 45.011395], [2.892675, 5.571609, 26.809936], [2.892675, 5.571609, 34.899473], [2.892675, 5.571609, 42.98901], [5.691825, 2.710109, 26.809936], [5.691825, 2.710109, 34.899473], [5.691825, 2.710109, 42.98901], [2.830325, 0.151391, 22.765168], [2.830325, 0.151391, 30.854705], [2.830325, 0.151391, 38.944242], [2.830325, 0.151391, 47.033779], [0.031175, 3.012891, 30.854705], [0.031175, 3.012891, 38.944242], [0.031175, 3.012891, 47.033779]]}, "structure_after_relaxing_A": {"symbols": ["O", "O", "O", "O", "O", "O", "O", "O", "O", "O", "O", "O", "O", "O", "O", "O", "O", "O", "O", "O", "O", "O", "O", "O", "O", "O", "O", "O", "O", "O", "O", "O", "O", "Hf", "Hf", "Hf", "Hf", "Hf", "Hf", "Hf", "Hf", "Hf", "Hf", "Hf", "Ba", "Ba", "Ba", "Ca", "Ca", "Ca", "Ba", "Ba", "Ca", "Ca", "Ca", "O", "O", "O", "O", "O", "O", "O", "O", "O", "O", "O", "O", "O", "O", "O", "O", "O", "O", "O", "O", "O", "O", "O", "O", "O", "O", "O", "O", "O", "O", "O", "O", "O", "O", "O", "O", "O", "O", "O", "Sn", "Sn", "Sn", "Sn", "Sn", "Sn", "Sn", "Sn", "Sn", "Sn", "Sn", "Sn", "Sn", "Sr", "Sr", "Sr", "Sr", "Sr", "Sr", "Sr", "Sr", "Sr", "Sr", "Sr", "Sr", "Sr"], "cell": [[5.723, 0.0, 0.0], [0.0, 5.723, 0.0], [0.0, 0.0, 49.056164]], "positions": [[1.301376, 1.586276, 48.774478], [1.169649, 1.691868, 7.886468], [1.161115, 1.693504, 16.179645], [4.077789, 1.216286, 8.278808], [4.073685, 1.21436, 16.601111], [1.650691, 4.469334, 48.860949], [1.645211, 4.506714, 8.277678], [1.647552, 4.510027, 16.536984], [4.553351, 4.031132, 8.670018], [4.551087, 4.025601, 16.945212], [0.209277, 0.289722, 2.084638], [0.17782, 0.365858, 10.347804], [0.208303, 0.328391, 18.639152], [2.45057, 2.761762, 2.070262], [2.494991, 2.684369, 10.347804], [2.469586, 2.744431, 18.647121], [1.15164, 1.696488, 4.514227], [1.169649, 1.691868, 12.80914], [1.194126, 1.692307, 21.088845], [4.068906, 1.211911, 4.07835], [4.077789, 1.216286, 12.4168], [4.047995, 1.173635, 20.652422], [1.65272, 4.517376, 4.184373], [1.645211, 4.506714, 12.417929], [1.692465, 4.53806, 20.923548], [4.553747, 4.014648, 3.76819], [4.553351, 4.031132, 12.025589], [4.611076, 3.998396, 20.308888], [5.529823, 5.364922, 6.213517], [5.54518, 5.357142, 14.486925], [3.229651, 3.019753, 6.2045], [3.228009, 3.038631, 14.486925], [3.342975, 2.894576, 22.755065], [0.017109, 0.00575, 0.012793], [0.0, 0.0, 8.278243], [-0.001868, -0.011267, 16.565215], [2.8615, 2.8615, 8.278243], [2.853482, 2.861507, 16.566219], [-0.007315, -0.01894, 4.142282], [0.0, 0.0, 12.417365], [0.009492, 0.019921, 20.724636], [2.848256, 2.863075, 4.137348], [2.8615, 2.8615, 12.417365], [2.893562, 2.867125, 20.723634], [2.901528, 5.644086, 2.038635], [2.925868, 5.658339, 10.347804], [2.917346, 5.63921, 18.657117], [0.034597, 2.71258, 2.102724], [0.083519, 2.777368, 10.347804], [0.065028, 2.74121, 18.60963], [2.79888, 0.072492, 6.20609], [2.797132, 0.064661, 14.486925], [5.639462, 2.951311, 6.208294], [5.639481, 2.945632, 14.486925], [5.754389, 3.057597, 22.739248], [1.186461, 1.663703, 24.362206], [1.243903, 1.615774, 32.59125], [1.244773, 1.614432, 40.673072], [4.062273, 1.20379, 25.006755], [4.105403, 1.245726, 33.162928], [4.105784, 1.241747, 41.249813], [4.141774, 1.263781, 0.105023], [1.622808, 4.480347, 24.492648], [1.617597, 4.477274, 32.59125], [1.62025, 4.476658, 40.688566], [4.482639, 4.098029, 25.114669], [4.479097, 4.107226, 33.162928], [4.482021, 4.10412, 41.25402], [4.560694, 4.031113, 0.400859], [0.394052, 0.117112, 26.778535], [0.38416, 0.076092, 34.899473], [0.383825, 0.093247, 42.987933], [2.472129, 2.893021, 26.782663], [2.47734, 2.937592, 34.899473], [2.480552, 2.911492, 42.989235], [1.246415, 1.611493, 29.120862], [1.243903, 1.615774, 37.207697], [1.253862, 1.602766, 45.320974], [4.106422, 1.236971, 28.537435], [4.105403, 1.245726, 36.636018], [4.104039, 1.2357, 44.769419], [1.623717, 4.475455, 29.083999], [1.617597, 4.477274, 37.207697], [1.624601, 4.476187, 45.26767], [4.483323, 4.102499, 28.522143], [4.479097, 4.107226, 36.636018], [4.479993, 4.1023, 44.693299], [5.366256, 5.463768, 22.745254], [5.345423, 5.638497, 30.844982], [5.33884, 5.646908, 38.944242], [5.38773, 5.583122, 47.031934], [3.243059, 2.790897, 30.845464], [3.24566, 2.785408, 38.944242], [3.243516, 2.880191, 47.034108], [-0.00648, -0.010026, 24.753548], [0.0, 0.0, 32.877089], [0.00127, -0.000739, 40.965781], [2.865802, 2.863594, 24.751803], [2.8615, 2.8615, 32.877089], [2.863219, 2.858182, 40.967088], [2.886996, 2.860967, 0.024174], [0.004917, -0.001314, 28.81336], [0.0, 0.0, 36.921858], [0.003279, -0.015916, 45.008115], [2.863171, 2.851683, 28.81394], [2.8615, 2.8615, 36.921858], [2.865473, 2.86315, 45.013884], [2.903732, 5.550833, 26.795445], [2.892675, 5.571609, 34.899473], [2.895867, 5.570691, 42.992804], [5.694036, 2.702385, 26.785278], [5.691825, 2.710109, 34.899473], [5.697096, 2.70485, 42.985673], [2.842097, 0.154429, 22.77676], [2.830506, 0.146296, 30.844727], [2.830325, 0.151391, 38.944242], [2.84487, 0.144526, 47.008558], [0.032186, 3.01155, 30.84792], [0.031175, 3.012891, 38.944242], [0.034729, 2.974931, 47.054438]]}}, "run_times": ["r²SCAN relaxation of a strained layer in the DFT code, 4 runs (20 atoms): 24 to 127 s each on 16 vCPUs (AMD EPYC, Intel Xeon).", "r²SCAN bands and permittivity of a strained layer in the DFT code, 2 runs (20 atoms): 63 to 319 s each on 16 vCPUs (AMD EPYC, Intel Xeon).", "r²SCAN, HSE06, dielectric-dependent hybrid and spin–orbit levels of a strained layer in the DFT code, 2 runs (20 atoms): 184 to 233 s each on 16 vCPUs (AMD EPYC, Intel Xeon).", "r²SCAN relaxation of the superlattice (120 atoms): 476 s on 16 vCPUs (Intel Xeon)."]}